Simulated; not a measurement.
{"formula": "Sc6Ru5Si", "space_group": "Cmmm", "property": "plasma frequency and Fermi velocity", "method": {"name": "r²SCAN", "program": "The DFT code and BoltzTraP2 26.3.1", "known_error": "In our tests on 28 metals, its plasma frequencies missed the measured ones by 13% in the median and were mostly too high, most of all in the magnets Fe and FeSn, at 1.7 and 2.6 times the measured."}, "notes": ["BoltzTraP2 interpolated the bands from 9255 irreducible k-points. The sums over the Fermi surface are at 300 K, without spin–orbit coupling. The plasma frequency is Drude's, unscreened. All electrons are taken to have one mean free path λ, which isn't calculated. Correlations that make electrons heavier are left out."], "values": {"plasma_frequency_eV": 4.4, "rms_fermi_velocity_1e5_m_per_s": 4.97, "resistivity_times_mean_free_path_1e-16_ohm_m2": 14.2, "lowest_plasma_frequency_eV": 3.84, "highest_plasma_frequency_eV": 5.1, "resistivity_times_mean_free_path_along_best_axis_1e-16_ohm_m2": 11.7, "resistivity_times_mean_free_path_along_worst_axis_1e-16_ohm_m2": 17.1}, "structure": {"cell": {"a": 4.504, "b": 13.566, "c": 6.463}, "sites": [["Sc", "4k", 0, 0, 0.2397], ["Sc", "8n", 0, 0.3298, 0.246], ["Ru", "2b", 0.5, 0, 0], ["Ru", "4i", 0, 0.1661, 0], ["Ru", "4j", 0, 0.1631, 0.5], ["Si", "2c", 0.5, 0, 0.5]], "relaxed_in": "r²SCAN", "starting_structure": "a calculated one from the Alexandria database"}, "ground_state": {"method": "r²SCAN", "program": "dft", "energy_above_hull_meV_per_atom": 32, "magnetic_order": "none"}, "notes_on_the_results": {"notes": ["The plasma frequency is 5.10 eV along c, 4.14 along a and 3.84 along b, with a root mean square of 4.40. On their own k-mesh, these sums have 0.49 states per eV and atom at the Fermi level.", "The resistivity times λ is 11.7 × 10⁻¹⁶ Ω m² along c, 15.0 along a and 17.1 along b, with a harmonic mean of 14.2."]}, "run_times": {"this_property": ["r²SCAN single point with band energies, 20 runs (12 atoms, 216 k-points): from 9 s (bands at 80 k-points) to 43 s (bands at 1,157 k-points) on 16 vCPUs (AMD EPYC), summing to 10 min.", "BoltzTraP2, band interpolation and Boltzmann transport, 4 runs (12 atoms, 5 bands): from 3 s (80 irreducible k-points) to 11 s (1,222 irreducible k-points) on 4 vCPUs (AMD EPYC), summing to 22 s.", "BoltzTraP2, band interpolation and Boltzmann transport, 2 runs (12 atoms, 5 bands): 48 s (3,381 irreducible k-points) and 4.3 min (9,255 irreducible k-points) on 32 vCPUs.", "Together these used 5.4 vCPU-hours."]}}